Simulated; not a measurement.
{"formula": "Y3GaO6", "space_group": "Cmc2_1", "property": "effective masses", "method": {"name": "r²SCAN without spin–orbit coupling or phonons, as the bare bands' conductivity masses, averaged over each edge's carriers at 300 K", "program": "The DFT code and BoltzTraP2 26.3.1", "known_error": "In our tests against HSE06 with spin–orbit coupling, r²SCAN's mean masses were 8% off for the electrons of 12 semiconductors and 13% off for the holes of nine, which were mostly too light."}, "notes": ["A carrier's mass is the harmonic mean over directions.", "The distance to the next band is the least at one k-point, among the states within 0.1 eV of the edge.", "Coordinates of k are in the reciprocal axes of the conventional cell.", "The remaining notes are on the crystal's structure and ground state.", "The gap in r²SCAN is typically 20 to 30% too narrow, by our tests."], "structure": {"cell": {"a": 8.845, "b": 11.095, "c": 5.403}, "sites": [["Y", "4a", 0, 0.1023, 0], ["Y", "8b", 0.1933, 0.3946, 0.0467], ["Ga", "4a", 0, 0.3068, 0.5786], ["O", "4a", 0, 0.2849, 0.2421], ["O", "4a", 0, 0.4601, 0.7219], ["O", "8b", 0.1575, 0.2361, 0.7565], ["O", "8b", 0.1604, 0.0167, 0.2742]], "relaxed_in": "r²SCAN", "starting_structure": "a calculated one from the Materials Project"}, "values": {"electron_mass_mₑ": 0.5, "electron_masses_by_direction_mₑ": {"along c": 0.49, "along a": 0.5, "along b": 0.52}, "electron_density_of_states_mass_mₑ": 0.49, "effective_density_of_conduction_states_at_300_K_per_cm3": 8.6e+18, "conduction_bottom_at": "Γ", "distance_to_the_next_conduction_band_eV": 0.85, "hole_mass_mₑ": 2.2, "hole_masses_by_direction_mₑ": {"along c": 0.84, "along b": 10, "along a": 16}, "hole_density_of_states_mass_mₑ": 4.7, "effective_density_of_valence_states_at_300_K_per_cm3": 2.5e+20, "valence_top_at": "zone-boundary point k = (0, 1, 0)", "distance_to_the_next_valence_band_eV": 0.1}, "ground_state": {"method": "r²SCAN", "program": "dft", "energy_above_hull_meV_per_atom": 1, "magnetic_order": "none"}, "run_times": {"this_property": ["r²SCAN single point with band energies, 5 runs (20 atoms, 48 k-points): from 12 s (bands at 45 k-points) to 64 s (bands at 320 k-points) on 16 vCPUs, summing to 4.4 min.", "BoltzTraP2, band interpolation and Boltzmann transport (20 atoms, 7 bands, 470 irreducible k-points): 5 s on 4 vCPUs (AMD EPYC).", "Together these used 70 vCPU-minutes."]}}